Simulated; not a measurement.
{"formula": "MnAu6Sn", "space_group": "P4/mmm", "property": "Mössbauer parameters", "of": {"nucleus": "119Sn"}, "method": {"name": "r²SCAN", "program": "dft", "known_error": "In our tests its isomer shifts missed 27 measured ones by 0.12 mm/s on average, and its splittings were typically a quarter off, and too large for tin(II)."}, "notes": ["The parameters are for atoms at rest. Velocities are for the γ ray of 23.87 keV.", "The hyperfine field rests on the calculated magnetic order, leaves out its orbital and dipolar parts, and isn't given as a value. At Sb in Pd₂MnSb it was 15% too large (Phys. Rev. C 13, OSTI 7362589).", "The isomer shift is against CaSnO₃ or SnO₂, from the density at the nucleus by a straight line that is fitted to the measured shifts of 27 sites. How well it ranks similar crystals hasn't been tested.", "Spin–orbit coupling is left out, which can move the gradients at and beside Au and Sn. In our tests it moved some heavy elements' by next to nothing, and Bi's in Bi₂Se₃ by over half.", "The remaining notes are on the crystal's structure and ground state.", "r²SCAN can give a metal moments that are too large, or that the real one lacks, and can choose the wrong order."], "caution": "Some of these results are doubtful; see the notes after them.", "values": {"sites": {"Sn": {"isomer_shift_mm_per_s": 2.21, "quadrupole_splitting_mm_per_s": null, "contact_hyperfine_field_T": null}}}, "structure": {"cell": {"a": 4.128, "c": 8.482}, "sites": [["Mn", "1a", 0, 0, 0], ["Au", "1c", 0.5, 0.5, 0], ["Au", "1d", 0.5, 0.5, 0.5], ["Au", "4i", 0, 0.5, 0.2349], ["Sn", "1b", 0, 0, 0.5]], "relaxed_in": "r²SCAN", "starting_structure": "a calculated one from the Alexandria database"}, "ground_state": {"method": "r²SCAN", "program": "dft", "energy_above_hull_meV_per_atom": 77, "magnetic_order": "antiferromagnetic"}, "notes_on_the_results": {"notes": ["At Sn the quadrupole splitting comes out as 0.24 mm/s in size. That isn't given as a value, since a coarser mesh of k-points changes it by 0.08 mm/s.", "At Sn the calculation gives a contact hyperfine field of size 1.4 T."]}, "run_times": {"this_property": ["r²SCAN single point with electric field gradients, 2 runs (16 atoms, spin-polarised): 53 s (300 k-points) and 2.9 min (660 k-points) on 16 vCPUs (Intel Xeon)."]}}